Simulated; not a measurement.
{"formula": "CsGeCl3", "space_group": "R3m", "property": "the gap in a hybrid whose exact exchange follows the crystal's screening at every distance", "method": {"name": "a range-separated dielectric-dependent hybrid, starting from the crystal as relaxed in r²SCAN+rVV10", "program": "dft", "run_in": "DD-RSH-CAM with spin–orbit coupling", "in_general": "DD-RSH-CAM (Chen et al., 2018, Phys. Rev. Materials 2, 073803) has full exact exchange at short range, and at long range a share 1/ε∞, by r²SCAN. Elements beyond Ni bring spin–orbit coupling, except beside some lanthanides. Zero-point motion is omitted. On 37 semiconductors without O or Cu, at measured cells, its mean error was 0.16 eV, and plain HSE06's 0.22. Many oxides' gaps are 0.5 to 1 eV too wide. The DFT code gives the permittivity, the screening and the levels. Our own scripts fit the range, and find the band edges, taking levels between the k-mesh's points from a like hybrid of shorter range."}, "structure": {"cell": {"a": 7.573, "c": 9.294}, "sites": [["Cs", "3a", 0, 0, 0], ["Ge", "3a", 0, 0, 0.4859], ["Cl", "9b", 0.1534, 0.8466, 0.3485]], "relaxed_in": "r²SCAN+rVV10", "starting_structure": "a calculated one from the Materials Project"}, "values": {"band_gap_by_DD-RSH-CAM_in_eV": 3.17, "excess_of_the_least_direct_gap_over_the_band_gap_by_DD-RSH-CAM_in_eV": 0.01, "electronic_permittivity_by_r²SCAN": 3.91, "inverse_range_of_the_screening_in_Å⁻¹": 1.17}, "notes_on_the_results": {"notes": ["The DFT code calculated the crystal as relaxed in r²SCAN+rVV10, with no atom moved, and made its orbitals self-consistent in the dielectric-dependent hybrid DD-RSH-CAM. Here its share of exact exchange falls from 100% at short range to 25.5% at long range, and the rest is PBE's. The share is half way down when two electrons are 0.41 Å apart.", "The share at long range is the inverse of the electronic permittivity, which by perturbation theory in r²SCAN is 3.91, the mean of the principal values 3.79, 3.98 and 3.98.", "The inverse range, μ = 1.17 Å⁻¹, is fitted to the screening, as calculated at 618 wavevectors in the random-phase approximation on r²SCAN's bands.", "Band gap in DD-RSH-CAM, with spin–orbit coupling: 3.17 eV, indirect, from the zone-boundary point k = (0, 0, 1.5) to a point near k = (0.01, 0.96, 0.51). At their nearest, the two edges' k-points lie 0.04 Å⁻¹ apart. The least direct gap is 3.18 eV, at the zone-boundary point k = (0, 0, 1.5). Without the coupling the band gap is 3.25 eV, and direct. Here k is in the reciprocal axes of the conventional cell."]}, "run_times": {"this_calculation": ["r²SCAN DFPT permittivity and Born charges with their ground state (5 atoms, 108 k-points, 500-point k-mesh for the density and further k-points of its own for the field's response): 58 s on 4 vCPUs (AMD EPYC).", "RPA@r²SCAN dielectric matrix at one q-point with its ground state (5 atoms, 4 k-points, 642 empty bands, 150 eV screening cutoff): 5 s on 16 vCPUs (AMD EPYC).", "DD-RSH-CAM single point (5 atoms, 54 k-points): 23 s on 16 vCPUs (AMD EPYC).", "DD-RSH-CAM's screened stand-in single point with band energies (5 atoms, 54 k-points, bands at 1 k-point): 27 s on 16 vCPUs (AMD EPYC).", "r²SCAN+SOC single point with band energies (5 atoms, 54 k-points, with a search for the band edges over many further k-points): 7 s on 16 vCPUs (AMD EPYC).", "DD-RSH-CAM+SOC single point (5 atoms, 54 k-points): 2.5 min on 16 vCPUs (AMD EPYC).", "DD-RSH-CAM's screened stand-in+SOC single point with band energies (5 atoms, 54 k-points, bands at 1 k-point): 61 s on 16 vCPUs (AMD EPYC).", "Together these used 76 vCPU-minutes."]}}